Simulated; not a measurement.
{"series": "Ions by the loss of X from BEtX2, in the gas", "what_changes": "the ligand X", "about": "These values are gathered from the members' own records, and the series may have further members that aren't given here. A pair of members is compared in the methods that have both. The methods disagree on it if two put it in opposite orders, each by more than any stated margin, and it's otherwise too close to tell if one is within that margin. Signs are counted likewise. A percentage is null where the mean size is within the margin. Agreement between methods doesn't show that they're right.", "quantities": [{"quantity": "the threshold at 0 K of dissociative attachment, with the electron on what is lost, in eV", "methods_and_checks": ["A threshold is the least energy that an electron has to bring for the parts at rest, with no barrier or resonance calculated, and a negative one means that the step gives out energy. Single points in PySCF, in a triple-zeta basis with diffuse functions (quadruple zeta for CCSD(T)), on ωB97X-D3(BJ) structures, with a shared spin–orbit shift and, unless the value is vertical, zero-point energy. A member may never have been made. Each ion has the lowest form that any start reached. Other isomers weren't searched for, and may lie lower. Thresholds of attachment aren't checked against measurements."], "members": [{"member": "e⁻ + BH2Et → BHEt + H⁻ (X = H)", "ωB97M-V": 3.71, "PBE0-D3(BJ)": 3.67, "r²SCAN-D4": 3.54, "B2GP-PLYP-D3(BJ)": 3.85, "CCSD(T)": 3.71}, {"member": "e⁻ + BMe2Et → BMeEt + CH3⁻ (X = Me)", "ωB97M-V": 4.42, "PBE0-D3(BJ)": 4.35, "r²SCAN-D4": 4.19, "B2GP-PLYP-D3(BJ)": 4.35, "CCSD(T)": 4.34}, {"member": "e⁻ + BEtCl2 → BEtCl + Cl⁻ (X = Cl)", "ωB97M-V": 1.73, "PBE0-D3(BJ)": 1.63, "r²SCAN-D4": 1.52, "B2GP-PLYP-D3(BJ)": 1.64, "CCSD(T)": 1.67}], "agreement": {"margin": 0.05, "all methods": {"on_each_member's_sign": {"agree": 3, "disagree": 0}, "on_each_pair's_order": {"agree": 3, "disagree": 0}}, "PBE0-D3(BJ) against ωB97M-V": {"on_each_member's_sign": {"agree": 3, "disagree": 0}, "on_each_pair's_order": {"agree": 3, "disagree": 0}, "mean_difference": -0.07, "mean_absolute_difference_as_percent_of_the_mean_size": 2.1, "mean_absolute_difference_in_changes_between_members_as_percent_of_their_mean_size": 2.2}, "r²SCAN-D4 against ωB97M-V": {"on_each_member's_sign": {"agree": 3, "disagree": 0}, "on_each_pair's_order": {"agree": 3, "disagree": 0}, "mean_difference": -0.203, "mean_absolute_difference_as_percent_of_the_mean_size": 6.2, "mean_absolute_difference_in_changes_between_members_as_percent_of_their_mean_size": 2.2}, "B2GP-PLYP-D3(BJ) against ωB97M-V": {"on_each_member's_sign": {"agree": 3, "disagree": 0}, "on_each_pair's_order": {"agree": 3, "disagree": 0}, "mean_difference": -0.00667, "mean_absolute_difference_as_percent_of_the_mean_size": 3.0, "mean_absolute_difference_in_changes_between_members_as_percent_of_their_mean_size": 8.6}, "CCSD(T) against ωB97M-V": {"on_each_member's_sign": {"agree": 3, "disagree": 0}, "on_each_pair's_order": {"agree": 3, "disagree": 0}, "mean_difference": -0.0467, "mean_absolute_difference_as_percent_of_the_mean_size": 1.4, "mean_absolute_difference_in_changes_between_members_as_percent_of_their_mean_size": 3.0}}}, {"quantity": "the threshold at 0 K of dissociative ionisation, in eV", "methods_and_checks": ["A threshold is the least energy that an electron has to bring for the parts at rest, with no barrier or resonance calculated, and a negative one means that the step gives out energy. Single points in PySCF, in a triple-zeta basis with diffuse functions (quadruple zeta for CCSD(T)), on ωB97X-D3(BJ) structures, with a shared spin–orbit shift and, unless the value is vertical, zero-point energy. A member may never have been made. Each ion has the lowest form that any start reached. Other isomers weren't searched for, and may lie lower. The check that follows covers only the members that are marked as within it. On 16 measured thresholds of dissociative ionisation (of halomethanes, three hydrides and three carbonyls), ωB97M-V is off by a mean of 0.25 eV (2.1%), which passes the limit of 3% that was set beforehand, as do its trends."], "members": [{"member": "e⁻ + BH2Et → BHEt⁺ + H + 2 e⁻ (X = H)", "ωB97M-V": 11.19, "PBE0-D3(BJ)": 11.18, "r²SCAN-D4": 11.21, "B2GP-PLYP-D3(BJ)": 11.16, "CCSD(T)": 11.29}, {"member": "e⁻ + BMe2Et → BMeEt⁺ + CH3 + 2 e⁻ (X = Me)", "ωB97M-V": 10.28, "PBE0-D3(BJ)": 10.27, "r²SCAN-D4": 10.1, "B2GP-PLYP-D3(BJ)": 10.21, "CCSD(T)": 10.39}, {"member": "e⁻ + BEtCl2 → BEtCl⁺ + Cl + 2 e⁻ (X = Cl)", "ωB97M-V": 11.74, "PBE0-D3(BJ)": 11.8, "r²SCAN-D4": 11.78, "B2GP-PLYP-D3(BJ)": 11.69, "CCSD(T)": 11.79}], "agreement": {"margin": 0.05, "all methods": {"on_each_member's_sign": {"agree": 3, "disagree": 0}, "on_each_pair's_order": {"agree": 3, "disagree": 0}}, "PBE0-D3(BJ) against ωB97M-V": {"on_each_member's_sign": {"agree": 3, "disagree": 0}, "on_each_pair's_order": {"agree": 3, "disagree": 0}, "mean_difference": 0.0133, "mean_absolute_difference_as_percent_of_the_mean_size": 0.2, "mean_absolute_difference_in_changes_between_members_as_percent_of_their_mean_size": 4.8}, "r²SCAN-D4 against ωB97M-V": {"on_each_member's_sign": {"agree": 3, "disagree": 0}, "on_each_pair's_order": {"agree": 3, "disagree": 0}, "mean_difference": -0.04, "mean_absolute_difference_as_percent_of_the_mean_size": 0.7, "mean_absolute_difference_in_changes_between_members_as_percent_of_their_mean_size": 15.1}, "B2GP-PLYP-D3(BJ) against ωB97M-V": {"on_each_member's_sign": {"agree": 3, "disagree": 0}, "on_each_pair's_order": {"agree": 3, "disagree": 0}, "mean_difference": -0.05, "mean_absolute_difference_as_percent_of_the_mean_size": 0.5, "mean_absolute_difference_in_changes_between_members_as_percent_of_their_mean_size": 2.7}, "CCSD(T) against ωB97M-V": {"on_each_member's_sign": {"agree": 3, "disagree": 0}, "on_each_pair's_order": {"agree": 3, "disagree": 0}, "mean_difference": 0.0867, "mean_absolute_difference_as_percent_of_the_mean_size": 0.8, "mean_absolute_difference_in_changes_between_members_as_percent_of_their_mean_size": 4.1}}}, {"quantity": "the threshold at 0 K of dissociative attachment, with the electron on what remains, in eV", "methods_and_checks": ["A threshold is the least energy that an electron has to bring for the parts at rest, with no barrier or resonance calculated, and a negative one means that the step gives out energy. Single points in PySCF, in a triple-zeta basis with diffuse functions (quadruple zeta for CCSD(T)), on ωB97X-D3(BJ) structures, with a shared spin–orbit shift and, unless the value is vertical, zero-point energy. A member may never have been made. Each ion has the lowest form that any start reached. Other isomers weren't searched for, and may lie lower. Thresholds of attachment aren't checked against measurements."], "members": [{"member": "e⁻ + BH2Et → BHEt⁻ + H (X = H)", "note": "The methods disagree on the spin of BHEt⁻: the triplet is lower in r²SCAN-D4, by up to 0.13 eV. The relaxed BHEt⁻ is taken as the singlet in every method.", "ωB97M-V": 4.28, "PBE0-D3(BJ)": 4.23, "r²SCAN-D4": 4.24, "B2GP-PLYP-D3(BJ)": 4.32, "CCSD(T)": 4.2}, {"member": "e⁻ + BMe2Et → BMeEt⁻ + CH3 (X = Me)", "ωB97M-V": 4.31, "PBE0-D3(BJ)": 4.28, "r²SCAN-D4": 4.11, "B2GP-PLYP-D3(BJ)": 4.23, "CCSD(T)": 4.13}, {"member": "e⁻ + BEtCl2 → BEtCl⁻ + Cl (X = Cl)", "ωB97M-V": 4.55, "PBE0-D3(BJ)": 4.64, "r²SCAN-D4": 4.64, "B2GP-PLYP-D3(BJ)": 4.57, "CCSD(T)": 4.42}], "agreement": {"margin": 0.05, "all methods": {"on_each_member's_sign": {"agree": 3, "disagree": 0}, "on_each_pair's_order": {"agree": 2, "disagree": 0, "too_close_to_tell": 1}}, "PBE0-D3(BJ) against ωB97M-V": {"on_each_member's_sign": {"agree": 3, "disagree": 0}, "on_each_pair's_order": {"agree": 2, "disagree": 0, "too_close_to_tell": 1}, "mean_difference": 0.00333, "mean_absolute_difference_as_percent_of_the_mean_size": 1.3, "mean_absolute_difference_in_changes_between_members_as_percent_of_their_mean_size": 51.9}, "r²SCAN-D4 against ωB97M-V": {"on_each_member's_sign": {"agree": 3, "disagree": 0}, "on_each_pair's_order": {"agree": 2, "disagree": 0, "too_close_to_tell": 1}, "mean_difference": -0.05, "mean_absolute_difference_as_percent_of_the_mean_size": 2.5, "mean_absolute_difference_in_changes_between_members_as_percent_of_their_mean_size": 107.4}, "B2GP-PLYP-D3(BJ) against ωB97M-V": {"on_each_member's_sign": {"agree": 3, "disagree": 0}, "on_each_pair's_order": {"agree": 2, "disagree": 0, "too_close_to_tell": 1}, "mean_difference": -0.00667, "mean_absolute_difference_as_percent_of_the_mean_size": 1.1, "mean_absolute_difference_in_changes_between_members_as_percent_of_their_mean_size": 44.4}, "CCSD(T) against ωB97M-V": {"on_each_member's_sign": {"agree": 3, "disagree": 0}, "on_each_pair's_order": {"agree": 2, "disagree": 0, "too_close_to_tell": 1}, "mean_difference": -0.13, "mean_absolute_difference_as_percent_of_the_mean_size": 3.0, "mean_absolute_difference_in_changes_between_members_as_percent_of_their_mean_size": 37.0}}}]}